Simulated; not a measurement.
{"formula": "K7Ta(SO4)6", "space_group": "R-3", "property": "elastic stiffness", "method": {"name": "r²SCAN, from the stresses under strains of about 1% with the atoms relaxed, at 0 K", "program": "dft", "known_error": "In our tests of r²SCAN on semiconductors and insulators without moments, the bulk modulus was typically 6% from the measured one (167 crystals), and the shear modulus 4%, mostly too high (57)."}, "notes": ["The constants are the independent ones, in Voigt's notation, with x along a and y in the plane of a and b.", "The first three moduli are a polycrystal's, as Hill's means of Reuss's and Voigt's bounds, and they give the sound speeds and the Debye temperature. The hydrostatic bulk modulus is a single crystal's, in the limit of zero pressure. The minimum conductivity is Cahill's estimate of what vibrations alone would carry in the same solid fully disordered, at high temperature, and isn't the crystal's.", "An elastically stable crystal can still have unstable vibrations.", "The values leave out spin–orbit coupling.", "The remaining notes are on the crystal's structure and ground state.", "In a wide-gap oxide of Ti, V, Nb, Ta, Mo or W, the gap in r²SCAN is typically 0 to 15% below the measured edge of absorption, by our tests.", "With spin–orbit coupling a gap in r²SCAN is usually too narrow, so it needn't be nearer the real one than the gap without."], "structure": {"cell": {"a": 15.257, "c": 9.233}, "sites": [["K", "3a", 0, 0, 0], ["K", "18f", 0.0639, 0.2834, 0.1149], ["Ta", "3b", 0, 0, 0.5], ["S", "18f", 0.0335, 0.1914, 0.7243], ["O", "18f", -0.0109, 0.1528, 0.8671], ["O", "18f", -0.0044, 0.7385, 0.3352], ["O", "18f", 0.0153, 0.9028, 0.3779], ["O", "18f", 0.1028, 0.5784, 0.389]], "relaxed_in": "r²SCAN", "starting_structure": "a measured one from the Crystallography Open Database"}, "values": {"bulk_modulus_GPa": 27.2, "shear_modulus_GPa": 14.8, "young_modulus_GPa": 37.6, "poisson_ratio": 0.27, "elastically_stable": true, "elastic_constants_GPa": {"C11": 48.4, "C12": 17.8, "C13": 19.4, "C33": 36.3, "C44": 19.9, "C14": -2.6, "C15": 6.1}, "density_g_per_cm3": 2.76, "hydrostatic_bulk_modulus_GPa": 27.0, "bulk_modulus_bounds_GPa": [27.0, 27.4], "shear_modulus_bounds_GPa": [13.5, 16.1], "universal_anisotropy_index": 0.98, "bulk_over_shear_modulus": 1.84, "young_moduli_along_x_y_z_GPa": [33.2, 33.2, 24.9], "linear_compressibilities_along_x_y_z_per_TPa": [10.2, 10.2, 16.6], "longitudinal_sound_speed_km_per_s": 4.12, "transverse_sound_speed_km_per_s": 2.32, "mean_sound_speed_km_per_s": 2.58, "debye_temperature_K": 303, "minimum_lattice_thermal_conductivity_W_per_m_K": 0.76}, "ground_state": {"method": "r²SCAN", "program": "dft", "energy_above_hull_meV_per_atom": 0, "magnetic_order": "none"}, "run_times": {"this_property": ["r²SCAN relaxation in a fixed cell for the elastic constants, 5 runs (38 atoms, 32 k-points): from 15 s (2 steps) to 64 s (7 steps) on 16 vCPUs (AMD EPYC), summing to 3.9 min."]}}